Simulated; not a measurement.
{"formula": "TiAuGa2", "space_group": "P4/mmm", "property": "optical response and colour of a metal", "method": {"name": "r²SCAN", "program": "dft", "known_error": "In our tests on 21 metals, its reflectance near 633 nm missed the measured one by 4 percentage points in the median, but by 19 to 28 in copper, TiN and AuAl₂, and in an earlier test by 38 in VN."}, "notes": ["The spectrum is that of independent particles, without local fields or spin–orbit coupling. The free electrons' damping isn't calculated, but taken as 0.1 eV. The transitions between bands are smeared by 0.1 eV, and their lifetimes, which would smooth peaks and dips, are left out.", "A reflectance is a flat surface's at normal incidence, and the colour is that of its mirror reflection in daylight. They and ε are means over polarisations. The film is free-standing and has that mean ε, and the sunlight is AM1.5G. The sphere is far smaller than the wavelength, and a value for a range is a mean over photon energy. The dip is the lowest clear local minimum from 390 to 750 nm, and its place is only rough.", "r²SCAN puts the filled d bands of Au too high, so any transitions from them begin too low, in a true metal by some tenths of an eV.", "The lowest plasmon is taken as the first energy at which ε₁ rises through zero with an ε₂ under 2, or under 5 if that zero is sharp. The strongest peak of energy loss can lie far higher. Over 8 eV ε₁ often grazes zero, so the plasmon can be many eV wide, and another zero could have counted. Its energy hasn't been tested against measurement."], "values": {"unscreened_plasma_energy_of_free_electrons_eV": 4.86, "least_unscreened_plasma_energy_over_polarisations_eV": 4.69, "polarisation_of_plasmon_and_onset": "none, as they are those of the mean ε", "lowest_plasmon_eV": 14.97, "interband_onset_eV": null, "reflectance_percent": {"450 nm": 48, "550 nm": 49, "633 nm": 50, "650 nm": 51}, "permittivity_at_633_nm": {"ε1": 4.4, "ε2": 19}, "dip_in_reflectance": {"wavelength_nm": 390, "reflectance_percent": 43}, "interband_ε2": {"0.5 eV": 30, "0.75 eV": 27, "1 eV": 22, "1.25 eV": 22, "1.5 eV": 23, "2 eV": 19, "3 eV": 14, "5 eV": 11}, "colour_CIELAB": {"L*": 76, "a*": -1, "b*": 2, "C*": 2}, "sunlight_absorbed_by_an_opaque_piece_percent": 46, "daylight_through_a_10_nm_film_percent": 23, "width_of_hyperbolic_range_eV": 0.0, "absorption_of_a_small_sphere_in_water_um2_per_um3": {"400 to 700 nm": 12, "700 to 1350 nm": 5.7}, "mean_interband_ε2_from_800_to_2500_nm": 24}, "structure": {"cell": {"a": 4.067, "c": 3.842}, "sites": [["Ti", "1a", 0, 0, 0], ["Au", "1c", 0.5, 0.5, 0], ["Ga", "2e", 0, 0.5, 0.5]], "relaxed_in": "r²SCAN", "starting_structure": "a calculated one from the Open Quantum Materials Database"}, "ground_state": {"method": "r²SCAN", "program": "dft", "energy_above_hull_meV_per_atom": 0, "magnetic_order": "none"}, "notes_on_the_results": {"notes": ["The free electrons' plasma energy is 4.86 eV (4.7 across c and 5.2 along c). The mean ε₁ first rises through zero at 1.08 eV, but with an ε₂ of 23 that is too damped to count as a plasmon. The lowest zero that is sharp, or has little loss, is the plasmon at 14.97 eV.", "Up to 8 eV, the mean ε₂ of the transitions between bands has a local peak of 24 at 3.6 eV. It is already over 1 at 0.3 eV, the lowest energy that is looked at, so no onset is given. A clear window, in which it stays under 1 just above the plasmon, is looked for only where the plasmon lies under 5 eV.", "At 633 nm, depending on the polarisation, it reflects 53% across c and 44% along c, a contrast of 9 points.", "Between 0.5 and 5 eV, a small sphere of it in water absorbs with its most prominent peak at 3.00 eV, where its cross-section for each volume is 17 μm² per μm³ and ε is 2.9 + 14i for the polarisation that absorbs most. By 5 eV that cross-section has risen further, to 44. The sphere's plasmon needs ε₁ near −3.5 and a small ε₂.", "From 3.63 eV to 4.00 eV, ε₁ is negative for one polarisation and positive for another, and that is the widest of several such stretches. But to count as hyperbolic it has to be larger in size than ε₂ in both, and no such range is 0.05 eV wide. Within that stretch it comes nearest at 3.89 eV, where ε is −2.6 + 18i across c and 4.0 + 26i along c."]}, "run_times": {"this_property": ["r²SCAN single point with independent-particle optics (4 atoms, 896 k-points, 25 empty bands, k·p interpolation between the k-points): 4.3 min on 4 vCPUs (AMD EPYC)."]}}